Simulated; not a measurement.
{"formula": "Li2CuRuF8", "space_group": "Cmmm", "property": "a calculation that gave no result", "of": {"calculation": "magnetocrystalline anisotropy", "settings": {"functional": "r2SCAN", "self-consistent": false}}, "method": {"name": "magnetocrystalline anisotropy, for the crystal as relaxed in r²SCAN+U (U = 3 eV on Cu)", "program": "dft"}, "notes": ["The remaining notes are on the crystal's structure and ground state.", "r²SCAN+U can choose the wrong magnetic order, or give one to a crystal that really has none.", "Where Cu is beyond divalent, the gap and the moments can be false: r²SCAN with a U gave both to LaCuO₃, whose films are paramagnetic metals (Wang et al., arXiv:2504.07369, 2025)."], "caution": "The crystal's structure or ground state is in some doubt; see the notes after the results.", "structure": {"cell": {"a": 6.335, "b": 6.544, "c": 6.39}, "sites": [["Li", "4k", 0, 0, 0.2223], ["Cu", "2b", 0.5, 0, 0], ["Ru", "2c", 0.5, 0, 0.5], ["F", "4g", 0.2074, 0, 0], ["F", "4h", 0.2042, 0, 0.5], ["F", "8n", 0, 0.3045, 0.2699]], "relaxed_in": "r²SCAN+U (U = 3 eV on Cu)", "starting_structure": "a calculated one from the Alexandria database"}, "ground_state": {"method": "r²SCAN+U", "program": "dft", "energy_above_hull_meV_per_atom": 19, "magnetic_order": "antiferromagnetic", "kind_of_order_is_decided_in_this_method": false}, "notes_on_the_results": {"notes": ["The anisotropy is not settled, since second variation couldn't be solved, and self-consistent runs alone aren't made for an order of so low a symmetry. The finest k-mesh has 72 points, with a smearing of 0.05 eV.", "The remaining notes are on the crystal's structure and ground state.", "The magnetic order is undecided, since the lowest states are too close to rank with confidence.", "The gap depends on the order: in r²SCAN+U and on the same k-points, another state, with a net moment of 3.0 μB per formula unit, has a gap that is 0.05 eV narrower.", "The crystal has moments on Ru, which has no U, and in our tests on such compounds the gap in r²SCAN+U was typically a third of HSE06's.", "The ground state leaves out spin–orbit coupling, which is strong on Ru, and can change or remove the moments, and with them the order and any gap."]}, "run_times": {"this_calculation": ["r²SCAN single point with force-theorem magnetic anisotropy, stopped by an error (24 atoms, 72 k-points, spin-polarised): 52 s on 16 vCPUs (Intel Xeon).", "r²SCAN single point (24 atoms, 72 k-points, spin-polarised): 20 s on 16 vCPUs (Intel Xeon).", "pymatgen, Ewald sums of magnetic dipoles: 1 s on 4 vCPUs (AMD EPYC).", "Together these used 19 vCPU-minutes."]}}